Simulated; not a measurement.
{"formula": "C16H6O10Ti2", "space_group": "I4_122", "property": "relaxed structure and formation energy", "method": {"name": "r²SCAN+rVV10", "program": "dft", "known_error": "On molecular and organic crystals with hydrogen in our tests, none with a Hubbard U, it put 14 formation energies 0.1 eV per atom below their measured enthalpies, and made volumes 5% too small, on average. Its competing phases and elements may have used any of our builds. Put on one zero, their energies agreed within 0.13 meV per atom in nine of ten, but about one magnetic run in fifty ended in another state."}, "notes": ["A learned potential took the relaxation's first steps, and DFT finished it. No distortion of lower symmetry was looked for, except any that an order of spins or orbitals brings, so the crystal may be unstable against one.", "The hull is built from a list of measured and predicted phases of these elements, in the same method. Most of those were relaxed by a learned potential and then loosely by DFT, which in a few left the potential's cell as it was.", "In our tests the cohesive energies of 22 transition metals missed by 0.4 eV per atom on average, and a compound carries its elements' errors in proportion.", "An organic compound can lie far above the hull and still keep, since its bonds change only over high barriers.", "The groups are judged by their atoms' distances, and leave out bonds to metals.", "A label such as H1 counts that element's sites, in the structure's order.", "Our list of phases has no other structure of this formula, so none was compared.", "The gap in r²SCAN+rVV10 is typically 20 to 30% too narrow, by our tests."], "structure": {"cell": {"a": 15.1, "c": 11.96}, "sites": [["Ti", "8e", 0.1974, 0.8026, 0], ["H", "8c", 0, 0, 0.113], ["H", "16g", 0.0689, 0.6246, 0.8282], ["C", "8c", 0, 0, 0.2034], ["C", "8c", 0, 0, 0.4385], ["C", "16g", 0.0391, 0.569, 0.8711], ["C", "16g", 0.0409, 0.5679, 0.9875], ["C", "16g", 0.0897, 0.6392, 0.0467], ["O", "8f", 0.7569, 0.25, 0.125], ["O", "16g", 0.1025, 0.7108, 0.9933], ["O", "16g", 0.1163, 0.6237, 0.1441]], "relaxed_in": "r²SCAN+rVV10", "before_relaxation": {"source": "a measured one from the Crystallography Open Database", "space_group": "I4_122", "cell": {"a": 15.12, "c": 11.986}, "sites": [["Ti", "8e", 0.1968, 0.8032, 0], ["H", "8c", 0, 0, 0.1153], ["H", "16g", 0.0713, 0.6212, 0.8276], ["C", "8c", 0, 0, 0.2029], ["C", "8c", 0, 0, 0.4372], ["C", "16g", 0.0408, 0.5693, 0.8714], ["C", "16g", 0.0408, 0.5693, 0.9885], ["C", "16g", 0.0903, 0.6389, 0.0452], ["O", "8f", 0.7579, 0.25, 0.125], ["O", "16g", 0.1032, 0.711, 0.9929], ["O", "16g", 0.1178, 0.6235, 0.1436]]}}, "values": {"formation_energy_eV_per_atom": -0.879, "energy_above_hull_meV_per_atom": 183, "cohesive_energy_eV_per_atom": 6.05, "band_gap_eV": 2.65, "gap_is_direct": true, "least_direct_gap_eV": 2.65, "density_g_per_cm3": 1.11, "volume_Å3_per_atom": 20.05, "magnetic_order": "none", "covalent_groups_of_non_metals_per_formula_unit": {"C16H6O8": 1}, "dimensions_of_bonding": 3, "is_polar": false, "nearest_neighbours_Å": {"H–C": 1.08, "C–O": 1.25, "C–C": 1.39, "Ti–O": 1.83}, "neighbours": {"Ti": "6 O (2 at 1.83, 2 at 1.99 and 2 at 2.08 Å) [TiO₆ octahedron, uneven bonds, angles 75 to 110°]", "H1 and H2": "1 C at 1.08 Å", "C1 and C3": "1 H at 1.08 Å and 2 C at 1.39 Å (C–C–C 119 to 121°)", "C2 and C4": "3 C at 1.39 to 1.48 Å", "C5": "2 O at 1.25 and 1.27 Å (125° apart) and 1 C at 1.48 Å", "O1": "2 Ti at 1.83 Å (136° apart)", "O2 and O3": "1 C at 1.25 to 1.27 Å and 1 Ti at 1.99 to 2.08 Å (C–O–Ti 131 to 133°)"}, "shortest_distances_of_other_pairs_Å": {"Ti–Ti": 3.39}, "lowest_mixture_of_other_formulas": [{"formula": "C", "share_of_atoms": 0.426}, {"formula": "H2O", "space_group": "R-3", "share_of_atoms": 0.265, "formation_energy_eV_per_atom": -1.067, "structure_is_from": "the Materials Project"}, {"formula": "TiO2", "space_group": "Pbcn", "share_of_atoms": 0.176, "formation_energy_eV_per_atom": -3.38, "structure_is_from": "the Materials Project"}, {"formula": "CO2", "space_group": "Pa-3", "share_of_atoms": 0.132, "formation_energy_eV_per_atom": -1.384, "structure_is_from": "the Materials Project"}], "energy_above_that_mixture_meV_per_atom": 183}, "measured": ["Measured at 10 K: a = 15.120 Å and c = 11.986 Å (Zeng et al., Chemical communications (Cambridge, England), 2024; COD 7132981). The relaxed volume is 0.5% smaller. In the measured cell, the relaxed fractional coordinates put every atom within 0.07 Å of its measured place."], "notes_on_the_results": {"notes": ["Through its 6 O, Ti shares corners with 2 Ti (Ti–O–Ti 136°). That count leaves out C.", "The formation energy is relative to ω-Ti (lower in r²SCAN+rVV10 than its usual form), H₂ molecules, graphite and O₂ molecules.", "The TiO₂ in the mixture lies 9 meV per atom below its usual form, which is in space group P4_2/mnm (COD 9001681).", "No moments survive from a start with parallel spins.", "The band gap is direct, at a point near k = (0.01, 0, 0.58). The valence bands are as high at the zone-boundary point k = (1, 0, 0), to within 0.01 eV. Here k is in the reciprocal axes of the conventional cell."]}, "run_times": {"relaxation_and_ground_state": ["The learned potential PET-MAD, first guess at the structure, which DFT may not use (68 atoms): 23 s on 4 vCPUs (AMD EPYC).", "r²SCAN+rVV10 single point, 2 runs (68 atoms): 16 s (2×2×2 k-mesh, spin-polarised) and 19 s (32 k-points) on 16 vCPUs (AMD EPYC).", "r²SCAN+rVV10 relaxation (68 atoms, 2×2×2 k-mesh, 8 steps): 30 s on 16 vCPUs (AMD EPYC).", "r²SCAN+rVV10 single point with band energies, 3 runs (68 atoms, 2×2×2 k-mesh): from 25 s (bands at 15 k-points) to 34 s (bands at 22 k-points) on 16 vCPUs (AMD EPYC), summing to 88 s.", "Together these used 42 vCPU-minutes."]}}